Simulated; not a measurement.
{"formula": "TiCu5Au6", "space_group": "Immm", "property": "electric field gradients and quadrupole couplings", "method": {"name": "r²SCAN", "program": "dft", "known_error": "These runs use's own PAW data, which differ from the ground state's."}, "notes": ["The gradients are for atoms at rest. Vzz is the tensor's principal value of largest size. A coupling is the size of eQVzz/h, for the isotope's tabulated quadrupole moment Q (Stone, IAEA, INDC(NDS)-0833, 2021). A site's number counts its element's sites in the structure's order.", "Spin–orbit coupling is left out, which can move the gradients at and beside Au. In our tests it moved some heavy elements' by next to nothing, and Bi's in Bi₂Se₃ by over half."], "caution": "Some of these results are doubtful; see the notes after them.", "structure": {"cell": {"a": 4.339, "b": 6.384, "c": 12.9}, "sites": [["Ti", "2a", 0, 0, 0], ["Cu", "2d", 0.5, 0, 0.5], ["Cu", "4i", 0, 0, 0.3317], ["Cu", "4j", 0.5, 0, 0.1591], ["Au", "4h", 0, 0.239, 0.5], ["Au", "8l", 0, 0.253, 0.1694]], "relaxed_in": "r²SCAN", "starting_structure": "a calculated one from the Alexandria database"}, "values": {"sites": {"Ti": {"Vzz_1e21_V_per_m2": 0.92, "asymmetry": 0.5, "isotope": "49Ti", "quadrupole_coupling_size_MHz": 5.51, "highest_NQR_line_MHz": 1.15}, "Cu1": {"Vzz_1e21_V_per_m2": 0.33, "asymmetry": 0.36, "isotope": "63Cu", "quadrupole_coupling_size_MHz": 1.75, "highest_NQR_line_MHz": 0.896}, "Cu2": {"Vzz_1e21_V_per_m2": 0.24, "asymmetry": 0.23, "isotope": "63Cu", "quadrupole_coupling_size_MHz": 1.28, "highest_NQR_line_MHz": 0.645}, "Cu3": {"Vzz_1e21_V_per_m2": 0.83, "asymmetry": 0.99, "isotope": "63Cu", "quadrupole_coupling_size_MHz": 4.39, "highest_NQR_line_MHz": 2.53}, "Au1": {"Vzz_1e21_V_per_m2": -2.55, "asymmetry": 0.31, "Vzz_axis": "along c", "isotope": "197Au", "quadrupole_coupling_size_MHz": 33.8, "highest_NQR_line_MHz": 17.1}, "Au2": {"Vzz_1e21_V_per_m2": 9.13, "asymmetry": 0.15, "Vzz_axis": "along its bonds to Cu and Ti", "isotope": "197Au", "quadrupole_coupling_size_MHz": 121, "highest_NQR_line_MHz": 60.6}}}, "ground_state": {"method": "r²SCAN", "program": "dft", "energy_above_hull_meV_per_atom": 45, "magnetic_order": "none"}, "notes_on_the_results": {"notes": ["At Au1, a coarser mesh of k-points changes the gradient by 7%.", "By Löwdin's projections in the DFT code, Au1's d orbitals hold 9.69 electrons, and dxy + dx²−y² − (dxz + dyz)/2 − dz² is −0.04, with z along the axis of Vzz; Au2's d orbitals hold 9.72 electrons, and dxy + dx²−y² − (dxz + dyz)/2 − dz² is +0.05, with z along the axis of Vzz. These counts move charge from anions to cations, so they compare only between sites with like neighbours, and to about 0.03 electron. A positive imbalance makes Vzz more positive, but uneven p orbitals, which aren't counted, often outweigh it.", "The gradient at Au1 and Au2 is less sure than the known error says. Those of linear gold(I) were 11 to 38% too small, and those of square-planar gold(III) up to 1.9 mm/s off, most of all where the measured one is near zero.", "At Ti, Cu1, Cu2 and Cu3, a coarser mesh of k-points may change the gradient by up to a quarter, or by 0.04 × 10²¹ V/m² where it is small.", "Where the asymmetry is near 1, Vzz's sign and axis say little."]}, "run_times": {"this_property": ["r²SCAN single point with electric field gradients (12 atoms, 1,080 k-points): 2.3 min on 4 vCPUs (Intel Xeon).", "r²SCAN single point with electric field gradients on a coarser k-mesh as a check (12 atoms, 480 k-points): 78 s on 4 vCPUs (Intel Xeon).", "r²SCAN single point (12 atoms, 480 k-points): 68 s on 4 vCPUs (Intel Xeon).", "Together these used 19 vCPU-minutes."]}}